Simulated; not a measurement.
{"formula": "Ba4AsS2Br", "space_group": "P2/m", "property": "refractive index and optical absorption", "method": {"name": "r²SCAN+rVV10 by independent particles, moved to HSE06's gap, without excitons, local fields, phonons or spin–orbit coupling", "program": "dft", "known_error": "In our tests on 54 crystals with direct gaps over 1.2 eV, it missed the refractive index measured below the gap by 3% on average, while Abbe numbers were about a quarter too high, and absorption near the edge was often only half the measured."}, "caution": "The crystal's structure or ground state is in some doubt; see the notes after the results.", "values": {"refractive_index_at_long_wavelengths": 2.37, "electronic_permittivity": 5.61, "refractive_index_at_589_nm": 2.48, "refractive_index_at_589_nm_by_polarisation": {"at 46° from c": 2.39, "along b": 2.43, "at 27° from a": 2.61}, "birefringence_at_long_wavelengths": 0.071, "birefringence_at_589_nm": 0.217, "abbe_number": null, "onset_of_direct_absorption_at_1_per_μm_eV": 1.13, "onset_above_band_gap_eV": 0.16, "onset_of_direct_absorption_at_10_per_μm_eV": 2.36, "direct_absorption_at_589_nm_per_μm": 8.1, "efficiency_of_an_ideal_solar_cell_0.5_μm_thick_by_direct_absorption_percent": 26.4}, "structure": {"cell": {"a": 7.989, "b": 4.633, "c": 7.975, "beta": 108.92}, "sites": [["Ba", "2m", 0.2676, 0, 0.7694], ["Ba", "2n", 0.2561, 0.5, 0.2425], ["As", "1a", 0, 0, 0], ["S", "1e", 0.5, 0.5, 0], ["S", "1g", 0.5, 0, 0.5], ["Br", "1f", 0, 0.5, 0.5]], "relaxed_in": "r²SCAN+rVV10", "starting_structure": "a calculated one from the Alexandria database"}, "ground_state": {"method": "r²SCAN+rVV10", "program": "dft", "energy_above_hull_meV_per_atom": 34, "magnetic_order": "none"}, "notes_on_the_results": {"notes": ["Every transition is moved up by 0.43 eV, which makes the least direct gap 0.97 eV, as in HSE06. That is also its band gap.", "The transition across r²SCAN+rVV10's least direct gap, at Γ, is weak: its Kane energy 2|p|²/m is 0.23 eV, as a mean over polarisations. The first transition at that point whose mean Kane energy is 1 eV or more lies 1.83 eV higher.", "Some polarisation reaches 1 per μm at 0.99 eV, and at 1.51 eV all of them do, a spread of 0.52 eV. The first polarisation lies along b and the last at 32° from a, 90° apart.", "Up to 8 eV, the mean ε₂, smoothed by 0.1 eV, has a peak of 5.7 at 6.7 eV.", "Light of 589 nm lies above the direct gap, so the index there is the real part of a complex one, which we haven't tested and which can change fast with the wavelength. The mean index doesn't rise from 656 nm to 486, where it is 2.52 and 2.47, so it has no Abbe number.", "Sunlight (AM1.5G) offers 49.8 mA/cm² above the band gap of 0.97 eV, of which a film 500 nm thick on a mirror, with no reflection at its front, absorbs 42.2. With only the radiative loss of a perfect absorber with that gap, a film's efficiency would be 26.4%.", "The onsets share the error of HSE06's gap. In our tests on 27 semiconductors to which it gave under 1 eV, HSE06 missed the measured gap by 0.2 eV on average.", "The remaining notes are on the crystal's structure and ground state.", "At its size, the gap in r²SCAN+rVV10 is typically 20 to 40% too narrow, by our tests, and can be under half the real one."]}, "run_times": {"this_property": ["HSE06 single point with band energies (8 atoms, 54 k-points, bands at 3 k-points): 23 s on 16 vCPUs (Intel Xeon).", "r²SCAN+rVV10 single point with independent-particle optics (8 atoms, 120 k-points, 60-point k-mesh for the optics, 105 bands, k·p interpolation between the k-points): 1.8 min on 4 vCPUs (Intel Xeon).", "r²SCAN+rVV10 single point with independent-particle optics (8 atoms, 120 k-points, 1 k-point for the optics, 34 empty bands): 61 s on 4 vCPUs (Intel Xeon).", "Together these used 17 vCPU-minutes."]}}